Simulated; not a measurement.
{"formula": "Tl2LaAcSe4", "space_group": "P2/m", "property": "refractive index and optical absorption", "method": {"name": "r²SCAN+rVV10 by independent particles, moved to HSE06's gap, without excitons, local fields, phonons or spin–orbit coupling", "program": "dft", "known_error": "In our tests on 54 crystals with direct gaps over 1.2 eV, it missed the refractive index measured below the gap by 3% on average, while Abbe numbers were about a quarter too high, and absorption near the edge was often only half the measured."}, "notes": ["If p, d or f levels of Tl form a band edge, spin–orbit coupling mixes them, which can brighten a weak or forbidden transition, though not one that parity forbids, and can shrink the spread between polarisations. r²SCAN+rVV10 misplaces the f levels of La, so the transitions from or to them are unreliable.", "The onsets share the error of HSE06's gap. In our tests on 150 semiconductors to which it gave 1 to 4 eV, HSE06 missed the measured gap by 0.3 eV on average, and was up to about 1 eV too narrow in ionic ones.", "Coordinates of k are in the reciprocal axes of the conventional cell.", "The remaining notes are on the crystal's structure and ground state.", "The gap in r²SCAN+rVV10 is typically 20 to 30% too narrow, by our tests."], "caution": "Some of these results are doubtful; see the notes after them.", "values": {"refractive_index_at_long_wavelengths": 2.63, "electronic_permittivity": 6.89, "refractive_index_at_589_nm": 2.86, "birefringence_at_long_wavelengths": 0.003, "birefringence_at_589_nm": 0.004, "abbe_number": null, "onset_of_direct_absorption_at_1_per_μm_eV": 2.94, "onset_above_band_gap_eV": 0.76, "onset_of_direct_absorption_at_10_per_μm_eV": 3.58, "direct_absorption_at_589_nm_per_μm": 0, "efficiency_of_an_ideal_solar_cell_0.5_μm_thick_by_direct_absorption_percent": 5.0}, "structure": {"cell": {"a": 7.734, "b": 4.464, "c": 8.015, "beta": 108.75}, "sites": [["Tl", "1a", 0, 0, 0], ["Tl", "1e", 0.5, 0.5, 0], ["La", "1f", 0, 0.5, 0.5], ["Ac", "1g", 0.5, 0, 0.5], ["Se", "2m", 0.232, 0, 0.7164], ["Se", "2n", 0.2529, 0.5, 0.28]], "relaxed_in": "r²SCAN+rVV10", "starting_structure": "a calculated one from the Alexandria database"}, "ground_state": {"method": "r²SCAN+rVV10", "program": "dft", "energy_above_hull_meV_per_atom": 18, "magnetic_order": "none"}, "notes_on_the_results": {"notes": ["Every transition is moved up by 0.28 eV, which makes the least direct gap 2.42 eV, as in HSE06. The band gap in HSE06 is 2.18 eV, and without phonons nothing is absorbed between the two.", "The transition across r²SCAN+rVV10's least direct gap, at the zone-boundary point k = (0, 0, 0.5), is forbidden or nearly so: its Kane energy 2|p|²/m is under 0.01 eV. The first transition at that point whose mean Kane energy is 1 eV or more lies 0.17 eV higher.", "Direct absorption that is under 1 per μm, but can still matter in a thick piece, begins at the least direct gap of 2.42 eV.", "Some polarisation reaches 1 per μm at 2.73 eV, and at 3.08 eV all of them do, a spread of 0.35 eV. The first polarisation lies perpendicular to the ab plane and the last along a, 89° apart.", "Up to 9 eV, the mean ε₂, smoothed by 0.1 eV, has a peak of 14 at 5.0 eV.", "The mean index rises by 0.2185 from 656 to 486 nm, for an Abbe number of 8.5, which doesn't count, since the crystal absorbs at or near those wavelengths.", "Sunlight (AM1.5G) offers 11.0 mA/cm² above the band gap of 2.18 eV, of which a film 500 nm thick on a mirror, with no reflection at its front, absorbs 2.9 by direct transitions. With only the radiative loss of a perfect absorber with that gap, a film's efficiency would be 5.0%.", "Spin–orbit coupling, which is left out, narrows the least direct gap by 0.08 eV, and may move the onsets by as much."]}, "run_times": {"this_property": ["HSE06 single point with band energies (8 atoms, 45 k-points, bands at 7 k-points): 14 s on 16 vCPUs (AMD EPYC).", "r²SCAN+rVV10 single point with independent-particle optics, 2 runs (8 atoms, 60 k-points): 49 s (1 k-point for the optics, 41 empty bands) and 11 min (70 empty bands, k·p interpolation between the k-points) on 4 vCPUs (Intel Xeon).", "Together these used 49 vCPU-minutes."]}}